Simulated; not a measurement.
{"formula": "InIrSe3", "space_group": "R-3", "property": "large polarons", "method": {"name": "r²SCAN+rVV10, by Fröhlich's model and Feynman's solution of it, from the band masses, the Born charges and the vibrations at Γ, with the response to a field in r²SCAN", "program": "dft", "known_error": "In our tests on six simple semiconductors and halides, the electrons' coupling lay within 20% of the value that follows from measurements in five (listed by Devreese, arXiv:cond-mat/0004497) and was half of it in CuCl (whose measured phonon we took from memory), and holes, edges of d or f bands and compounds of Pb, Bi or Po weren't tested."}, "notes": ["Spin–orbit coupling is left out. Where an edge is made of the levels of In or Ir or Se, other than s levels, it can change that carrier's mass severalfold, and the other values change with the mass.", "Masses are in electron masses, at the polar phonons' energy from each band edge, and α is the Fröhlich coupling. The model leaves out short-range forces, which can trap a carrier whatever its α.", "Here k is in the reciprocal vectors of the cell that is given."], "caution": "Some of these results are doubtful; see the notes after them.", "structure": {"cell": {"a": 6.573, "c": 19.561}, "sites": [["In", "3a", 0, 0, 0], ["In", "3b", 0, 0, 0.5], ["Ir", "6c", 0, 0, 0.1743], ["Se", "18f", 0.0161, 0.3159, 0.9021]], "relaxed_in": "r²SCAN+rVV10", "starting_structure": "a calculated one from the Alexandria database"}, "values": {"electron_frohlich_coupling": 0.338, "electron_polaron_binding_meV": 4.5, "electron_polaron_mass_m_e": 0.15, "hole_frohlich_coupling": 1.18, "hole_polaron_binding_meV": 16, "hole_polaron_mass_m_e": 1.3, "mean_longitudinal_polar_phonon_meV": 13}, "ground_state": {"method": "r²SCAN+rVV10", "program": "dft", "energy_above_hull_meV_per_atom": 63, "magnetic_order": "none"}, "notes_on_the_results": {"notes": ["ε∞ is 13.75 and ε₀ is 22.1, and 1/ε∞ − 1/ε₀, as a mean over directions, is 0.0277. The longitudinal polar modes that screen most lie between 8 and 28 meV. One mean stands for them only roughly.", "Electrons, at Γ: the conductivity mass is 0.14, and α uses ⟨√m⟩² = 0.14. Summed over the polar modes, α is 0.34, and with a mean phonon of 13 meV the length √(ħ/2mω) is 46.0 Å. The polaron is bound by 4.5 meV, and its mass is 0.15.", "Holes, at the zone-boundary point k = (0.5, 0, 0.5): the conductivity mass is 0.98, and α uses ⟨√m⟩² = 1.5. Summed over the polar modes, α is 1.18, and with a mean phonon of 13 meV the length √(ħ/2mω) is 13.7 Å. The polaron is bound by 16.0 meV, and its mass is 1.3. With the band's anisotropy, the coupling adds to the polaron's mass, to first order, as α = 1.63 would in a round band. By direction and band, the masses run from about 0.44 to 7.8 or more, so one mass stands for them only roughly.", "Each band within 0.12 eV of an edge is calculated out to 0.4 Å⁻¹ from it, and interpolated smoothly between the calculated directions. The conductivity mass is from the carriers' mean squared speed in those bands, by Boltzmann's weights. Their kT is set to two fifths of the phonons' energy, so that a parabolic band's current would be carried at that energy.", "For the coupling and the range of masses, a band is taken as a parabola in each direction, which understates α and the polaron's mass where it flattens further out. Where it doesn't reach the phonons' energy, the parabola is fitted where it comes nearest to that, and is rough. In the coupling, a split-off band counts by its Boltzmann factor at 300 K, or is left out if it's over 0.04 eV away and flat in some direction. A polaron's mass is the conductivity mass times the factor that Feynman's whole solution gives for the ellipsoid that best fits its band.", "With so narrow a calculated gap, ε∞ and a light band's mass can be far off, and the polarons' values with them.", "The remaining notes are on the crystal's structure and ground state.", "In r²SCAN+rVV10, a gap as narrow as this crystal's is often half the real one, or less."]}, "run_times": {"this_property": ["r²SCAN+rVV10 finite-difference Γ-point phonons with their ground state (10 atoms, 100 k-points): 2.3 min on 16 vCPUs (Intel Xeon).", "r²SCAN DFPT permittivity and Born charges with their ground state (10 atoms, 100 k-points, 8×8×8 k-mesh for the density and further k-points of its own for the field's response): 3.4 min on 16 vCPUs (Intel Xeon).", "r²SCAN+rVV10 single point with band energies, 2 runs (10 atoms, 100 k-points): 13 s (bands at 189 k-points) and 14 s (bands at 77 k-points) on 16 vCPUs (Intel Xeon).", "r²SCAN+rVV10 single point with band energies (10 atoms, 100 k-points, bands at 190 k-points): 2.3 min on 4 vCPUs (Intel Xeon).", "Together these used 1.8 vCPU-hours."]}}